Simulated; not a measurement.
{"formula": "RbTlWS4", "space_group": "P2_1/m", "property": "effective masses", "method": {"name": "r²SCAN+rVV10 without spin–orbit coupling or phonons, as the bare bands' conductivity masses, averaged over each edge's carriers at 300 K", "program": "The DFT code and BoltzTraP2 26.3.1", "known_error": "In our tests against HSE06 with spin–orbit coupling, r²SCAN's mean masses were 8% off for the electrons of 12 semiconductors and 13% off for the holes of nine, which were mostly too light."}, "notes": ["A carrier's mass is the harmonic mean over directions.", "The distance to the next band is the least at one k-point, among the states within 0.1 eV of the edge.", "Spin–orbit coupling on its heavy atoms can change the masses markedly.", "Coordinates of k are in the reciprocal axes of the conventional cell.", "The remaining notes are on the crystal's structure and ground state.", "The gap in r²SCAN+rVV10 is typically 20 to 30% too narrow, by our tests."], "caution": "Some of these results are doubtful; see the notes after them.", "structure": {"cell": {"a": 6.803, "b": 6.903, "c": 9.358, "beta": 109.6}, "sites": [["Rb", "2e", 0.2028, 0.25, 0.0202], ["Tl", "2e", 0.3078, 0.25, 0.5807], ["W", "2e", 0.8194, 0.25, 0.2297], ["S", "2e", 0.5858, 0.25, 0.3434], ["S", "2e", 0.674, 0.25, 0.981], ["S", "4f", -0.0224, 0.0036, 0.6971]], "relaxed_in": "r²SCAN+rVV10", "starting_structure": "a calculated one from the Alexandria database"}, "values": {"electron_mass_mₑ": 1.2, "electron_masses_by_direction_mₑ": {"along b": 0.69, "at 12° from a": 1.2, "at 12° from the normal to the ab plane": 7.0}, "electron_density_of_states_mass_mₑ": 2.0, "effective_density_of_conduction_states_at_300_K_per_cm3": 7.1e+19, "conduction_bottom_at": "Γ", "distance_to_the_next_conduction_band_eV": 0.14, "hole_mass_mₑ": 1.6, "hole_masses_by_direction_mₑ": {"along b": 0.69, "along a": 2.5, "normal to the ab plane": 18}, "hole_density_of_states_mass_mₑ": 2.9, "effective_density_of_valence_states_at_300_K_per_cm3": 1.2e+20, "valence_top_at": "zone-boundary point k = (0.5, 0, 0)", "distance_to_the_next_valence_band_eV": 0.02}, "ground_state": {"method": "r²SCAN+rVV10", "program": "dft", "energy_above_hull_meV_per_atom": 19, "magnetic_order": "none"}, "notes_on_the_results": {"notes": ["With spin–orbit coupling the conduction bottom is at a point near k = (0.06, 0, 0.21), so the electrons' masses may differ from these.", "The remaining notes are on the crystal's structure and ground state.", "The crystal's relaxation moved far from the starting structure."]}, "run_times": {"this_property": ["r²SCAN+rVV10 single point with band energies, 5 runs (14 atoms, 24 k-points): from 7 s (bands at 48 k-points) to 29 s (bands at 320 k-points) on 16 vCPUs, summing to 74 s.", "r²SCAN+rVV10 single point with band energies (14 atoms, 24 k-points, bands at 1 k-point): 14 s on 4 vCPUs (Intel Xeon).", "BoltzTraP2, band interpolation and Boltzmann transport (14 atoms, 9 bands, 543 irreducible k-points): 6 s on 4 vCPUs (AMD EPYC).", "Together these used 21 vCPU-minutes."]}}